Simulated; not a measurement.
{"formula": "PrH2Cl", "space_group": "R-3m", "property": "band gap", "method": {"name": "HSE06, without phonons or spin–orbit coupling", "program": "our DFT code", "known_error": "In our tests on six semiconductors with 4f electrons in the core, HSE06's gap was narrower than the measured one, mostly an edge of absorption, by 0.35 eV on average and by up to 0.6."}, "notes": ["HSE06's band edges were sought on its k-mesh, at points where the ground state's bands lie at or near their edges, and where its own levels pointed to a narrower gap. So a place that symmetry doesn't fix is usually taken from those bands, and is only rough.", "Real 4f levels can lie within the gap, and absorb light below it.", "Coordinates of k are in the reciprocal axes of the conventional cell.", "The remaining notes are on the crystal's structure and ground state.", "Pr is calculated as trivalent, with its 4f electrons held in the core, so their moment and levels are left out. Its PAW file is pslibrary's, regenerated with an added f projector that was set by agreement with VASP."], "values": {"band_gap_eV": 2.62, "gap_type": "indirect", "valence_top_at": "zone-boundary point k = (0, 0, 1.5)", "conduction_bottom_at": "near k = (0.1, 0.1, 0)", "least_direct_gap_eV": 2.72, "least_direct_gap_at": "zone-boundary point k = (0, 0, 1.5)"}, "structure": {"cell": {"a": 3.923, "c": 29.77}, "sites": [["Pr", "6c", 0, 0, 0.1092], ["H", "6c", 0, 0, 0.188], ["H", "6c", 0, 0, 0.4507], ["Cl", "6c", 0, 0, 0.2848]], "relaxed_in": "r²SCAN+rVV10", "starting_structure": "a calculated one, made by putting other elements into a structure from the Materials Project or the Crystallography Open Database and relaxing it with the learned potential PET-OMat"}, "ground_state": {"method": "r²SCAN+rVV10", "program": "our DFT code", "energy_above_hull_meV_per_atom": 0, "band_gap_eV": 2.22, "magnetic_order_without_4f_moments": "none"}, "run_times": {"this_property": ["Our DFT code, HSE06 single point with band energies (8 atoms, 100 k-points, bands at 4 k-points): 26 s on 16 vCPUs (AMD EPYC)."]}}